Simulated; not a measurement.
{"formula": "NaSiBO4", "space_group": "P6_3", "property": "second-order optical susceptibility", "method": {"name": "r²SCAN perturbation theory to third order, for the electrons at low frequency with the ions held", "program": "The DFT code for the response for the crystal's structure, with our own scripts for the figures over directions", "known_error": "In our tests on 17 crystals with gaps over 1.5 eV in r²SCAN, a main entry was typically 15% from the one measured with infrared light and at worst 3 times it, in NaNO₂, and small entries were far rougher."}, "notes": ["The response has local fields but no excitons, and keeps r²SCAN's own gap, which is about 6.3 eV on its k-mesh, though a mesh can miss the band edges.", "d is half of χ⁽²⁾, in Voigt's notation with x along a and z along c. Symmetry, and Kleinman's at low frequency, gives the entries that aren't listed, and all change sign in the inverted crystal.", "A powder's d is Kurtz and Perry's root mean square over orientations, which ignores phase matching. The largest d is a size, without its sign.", "Miller's ratio is the powder's d over the cube of the mean linear susceptibility.", "The remaining notes are on the crystal's structure and ground state.", "A real form can lie above another if it is made at high pressure or temperature. DFT can also misrank two forms, as r²SCAN puts rutile above anatase, and hcp Co above bcc.", "The gap in r²SCAN is typically 20 to 30% too narrow, by our tests."], "caution": "The crystal's structure or ground state is in some doubt; see the notes after the results.", "structure": {"cell": {"a": 8.031, "c": 7.693}, "sites": [["Na", "2a", 0, 0, 0], ["Na", "2b", "1/3", "2/3", 0.0326], ["Na", "2b", "1/3", "2/3", 0.464], ["Si", "6c", 0.0221, 0.339, 0.7187], ["B", "6c", 0.0184, 0.3383, 0.3387], ["O", "6c", 0.0731, 0.5295, 0.2642], ["O", "6c", 0.0933, 0.3677, 0.5184], ["O", "6c", 0.1127, 0.2521, 0.2401], ["O", "6c", 0.1903, 0.7902, 0.8401]], "relaxed_in": "r²SCAN", "starting_structure": "a calculated one from the Materials Project"}, "values": {"powder_d_pm_per_V": 0.07, "largest_d_with_pump_and_harmonic_polarised_alike_pm_per_V": 0.08, "light_polarised_for_that_d": "at θ = 61° from z, at any φ", "d_pm_per_V": {"d31": -0.08, "d33": 0.08}, "refractive_indices_for_light_polarised": {"across c": 1.597, "along c": 1.591}, "miller_ratio_pm_per_V": 0.02}, "measured": ["Measured on NaBSiO4 (isometric): refractive index 1.572 (at 589 nm)."], "ground_state": {"method": "r²SCAN", "program": "dft", "energy_above_hull_meV_per_atom": 9, "magnetic_order": "none"}, "notes_on_the_results": {"notes": ["The structure was relaxed with older ones.", "The remaining notes are on the crystal's structure and ground state.", "The crystal lies 9 meV per atom above another structure of this formula, in space group P2_1/c."]}, "run_times": {"this_property": ["r²SCAN DFPT Raman tensors and χ⁽²⁾ with their ground state (42 atoms, 2×2×2 k-mesh, further k-points of its own for the field's response): 2.2 min on 16 vCPUs (Intel Xeon)."]}}